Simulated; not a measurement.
{"formula": "UNpBr6", "space_group": "C2/m", "property": "magnetic ground state among collinear orders", "method": {"name": "r²SCAN+rVV10", "program": "dft", "known_error": "On compounds of Ce, Yb and the actinides in our tests, it told rightly whether a magnet has a net moment or is an antiferromagnet in 29 of 41, and gave moments to 30 of 43 that have no magnetic order."}, "notes": ["The moments are spins alone, and a site's is that within a sphere whose radius is about 0.4 of its atom's shortest bond.", "The values with spin–orbit coupling rest on a further run, with no atom moved and the spins started along c. All the others leave it out. A small change in an actinide's spin doesn't show that the coupling matters little.", "A partly filled 5f shell has several states in r²SCAN, and a calculation can end in one that is up to 0.1 eV per atom above the lowest, with another gap and another ranking of the magnetic orders.", "The moments on uranium and neptunium are the spins alone, without the orbital moment, which opposes the spin and is usually as large or larger. The real moments on uranium and neptunium, and their order, may be quite different, or they may vanish.", "r²SCAN puts the filled 5f levels of uranium and neptunium too high and the empty ones too low, so the real gap may be much wider than r²SCAN's, as it was by 1.5 to 2 eV in our tests of three dioxides."], "caution": "Some of these results are doubtful; see the notes after them.", "values": {"magnetic_order": "antiferromagnetic", "kind_of_order_is_decided_in_this_method": false, "net_moment_μB_per_formula_unit": 0.0, "site_moments_μB": {"U": [2.75, -2.75], "Np": [3.75, -3.75]}, "with_spin_orbit": {"sizes_of_spin_moments_μB": {"U": 2.64, "Np": 3.62}}, "without_it_on_the_same_k_points": {"sizes_of_spin_moments_μB": {"U": 2.75, "Np": 3.75}}}, "structure": {"cell": {"a": 7.193, "b": 11.673, "c": 7.201, "beta": 106.57}, "sites": [["U", "2a", 0, 0, 0], ["Np", "2d", 0, 0.5, 0.5], ["Br", "4i", 0.25, 0, 0.7488], ["Br", "8j", 0.2516, 0.1675, 0.2505]], "relaxed_in": "r²SCAN+rVV10", "starting_structure": "a calculated one from the Alexandria database"}, "ground_state": {"method": "r²SCAN+rVV10", "program": "dft", "energy_above_hull_meV_per_atom": 106}, "notes_on_the_results": {"notes": ["By their coarse meshes of k-points, the list's energies can be several meV off.", "The magnetic order is undecided, since the lowest states are too close to rank with confidence. One of them has a net moment of 3.0 μB per formula unit, and the values are for another. Spins are opposed in half of the Np–U pairs at 4.30 Å and in half at 5.77 Å. The spins form (110) layers 3.0 Å apart, two up and two down. The pairs that Br bridges at over 140° are Np–Br–U at 5.77 Å (180°), half opposed.", "This is the lowest state, but for one that is told of below, found from 20 collinear starts. The list's distances and energies, per U or Np atom, are from rougher runs with fewer k-points, on the structure relaxed from parallel spins. With the two compared states relaxed and with the full k-points, this state lies 3.8 meV per U or Np atom below the state that parallel spins led to. The order that is lowest in the list was relaxed too, and ended clearly higher. The list leaves out further states, from −167 up.", "An earlier run with moments ended about 31 meV per atom below the ground state that is given, in a state of the electrons that the final runs didn't find again. So the crystal's energy is probably too high by about that, and the differences between its magnetic orders are in doubt."]}}